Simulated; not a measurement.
{"formula": "ZnC6H2O4N2·2H2O", "space_group": "P-1", "property": "doping limits", "method": {"name": "r²SCAN+rVV10 supercells of the charged native defects, at one k-point, corrected for their size, and set against HSE06's band edges", "program": "VASP 6.6.1, with our DFT code for the band edges and the permittivity, and pydefect 0.10.1 for the correction", "known_error": "Where two crystals' limits differed by 0.75 eV or more, the one with the lower value had reached the higher measured carrier density in 26 of 26 p-type pairs, mostly against three oxides, and 36 of 47 n-type ones, and in wide gaps the limits can be too hopeful by 0.7 eV or more."}, "notes": ["A limit is the Fermi level at which the first of these native defects costs nothing, and says nothing of whether a dopant dissolves or is shallow.", "The remaining notes are on the crystal's structure and ground state.", "The gap in r²SCAN+rVV10 is typically 20 to 30% too narrow, by our tests."], "caution": "Some of these results are doubtful; see the notes after them.", "structure": {"cell": {"a": 4.973, "b": 6.392, "c": 7.007, "alpha": 100.38, "beta": 102.99, "gamma": 112.57}, "sites": [["Zn", "1a", 0, 0, 0], ["C", "2i", 0.0938, 0.8758, 0.3796], ["C", "2i", 0.1058, 0.8575, 0.576], ["C", "2i", 0.2151, 0.7454, 0.247], ["O", "2i", 0.1916, 0.7724, 0.0697], ["O", "2i", 0.3351, 0.6288, 0.3233], ["O", "2i", 0.4365, 0.287, 0.1323], ["N", "2i", 0.0132, 0.9832, 0.695], ["H", "2i", 0.1978, 0.7459, 0.6371], ["H", "2i", 0.4274, 0.436, 0.1912], ["H", "2i", 0.4182, 0.6934, 0.9452]], "relaxed_in": "r²SCAN+rVV10", "starting_structure": "a measured one from the Crystallography Open Database"}, "values": {"host_band_gap_eV": 3.6, "p_type_limit_above_valence_band_eV": null, "n_type_limit_below_conduction_band_eV": 0.01, "growth_for_these_limits": "the only one that competing phases leave", "are_only_lower_bounds": true}, "ground_state": {"method": "r²SCAN+rVV10", "program": "our DFT code", "energy_above_hull_meV_per_atom": 150, "magnetic_order": "none"}, "notes_on_the_results": {"notes": ["The limits are from vacancies of Zn, C, O, N and H; the vacancies of whole C₆N₂H₂O₄ and H₂O groups; interstitial Zn, C, O, N and H; the antisites Zn on C, Zn on O, Zn on N, Zn on H, C on Zn, C on O, C on N, C on H, O on Zn, O on C, O on N, O on H, N on Zn, N on C, N on O, N on H, H on Zn, H on C, H on O and H on N. Net charges are in brackets, with any spin. The elements' usual charges are no guide here, so each is taken with its electrons paired at growing charges of both signs, up to one that is too great for it, and beyond 4 only as far as its ions' full charges lead. Unpaired electrons are tried where one of those states has a level for them. A listed state needn't be the defect's stable one anywhere in the gap, and at a high charge may include carriers that the host traps beside it. A defect that rebuilds its bonds in a way that wasn't calculated may cost less, which would make a limit too hopeful. No group was calculated as an interstitial. The supercell has 84 atoms, and its images lie 9.5 Å apart. There, at one mean-value k-point, away from Γ, VASP relaxed 580 defect structures with PBEsol, and then, with r²SCAN+rVV10, each defect's best at each charge that it held. A relaxation stops, often at its first step in the second functional, once it is predicted to gain under 4 meV more in the first or 8 meV in the second, and that gain is counted. One that runs out of steps may have up to 50 meV left. The size correction (after Kumagai and Oba) uses a static permittivity of 3.8 to 5.8 by axis.", "Aligned by the mean electrostatic potential, HSE06's valence-band top lies 0.90 eV below r²SCAN+rVV10's, and its conduction-band bottom 0.45 eV above r²SCAN+rVV10's, whose gap is 2.25 eV with the supercell's settings. The chemical potentials are bounded by the crystal's competing phases, calculated in our DFT code with r²SCAN+rVV10 at 0 K, and by H₂, N₂ and O₂ at 1000 K and 1 bar, with free energies from CODATA and the NIST-JANAF tables. Any lower form of its own formula is ignored. These energies put the crystal 149 meV per atom above its competing phases of other formulas, so it is taken as level with them, which narrows the chemical potentials' range or fixes them. No growth is in equilibrium with so unstable a crystal. Its own atoms' chemical potentials are on average 0.15 eV higher than those that are used, and one element's may be many times that, which could shift a limit either way.", "p-type limit: not settled, since the atoms didn't settle around one form of Zn on C (2+) and the whole cell rearranged around the C₆N₂H₂O₄ vacancy (2+), which might pin first. The structures that did settle put it at 1.95 eV or more, counted from the valence-band top into the gap. With the Fermi level at that value, interstitial H (+) costs nothing. This is with chemical potentials, counted from the elements at 0 K, of −1.43 eV for Zn, 0.00 eV for C, −2.23 eV for O, −0.03 eV for N and −0.59 eV for H, in equilibrium with elemental C, solid ZnCO₃ from the Materials Project, solid C₃H₃O₃N₃ from the Materials Project, solid NH₄CH₂O₂N from the Materials Project and solid NH₄HCO₃ from the Materials Project. By these energies the crystal can't form from H₂, N₂ and O₂ at 1000 K and 1 bar (−0.71 eV for H, −1.03 eV for N and −1.10 eV for O).", "In that growth, with the Fermi level at the valence-band top, the formation energies, in the order in which the donors would pin it, are −1.95 eV for interstitial H (+), −2.76 eV for the O vacancy (2+), −1.37 eV for N on C (+), −1.32 eV for Zn on H (+), −2.40 eV for interstitial Zn (2+), −2.17 eV for Zn on C (2+), −1.06 eV for H on O (+), −2.02 eV for C on H (2+, spin 1/2), −2.51 eV for C on H (3+), −0.72 eV for interstitial Zn (+, spin 1/2), −1.27 eV for Zn on O (2+), −1.09 eV for the C vacancy (2+), −0.50 eV for Zn on N (+), −0.77 eV for interstitial C (2+), −0.72 eV for C on O (2+), −0.66 eV for Zn on N (2+, spin 1/2), −0.32 eV for the C vacancy (+, spin 1/2), −0.20 eV for H on C (2+, spin 1/2), 0.11 eV for O on C (2+), 0.41 eV for C on Zn (2+), 0.25 eV for C on H (+), 0.33 eV for H on C (+), 0.34 eV for O on N (+), 0.92 eV for N on H (2+), 0.54 eV for O on C (+, spin 1/2), 2.39 eV for H on C (3+), 0.85 eV for Zn on O (+, spin 1/2), 1.25 eV for the H vacancy (+), 1.43 eV for N on H (+, spin 1/2), 1.46 eV for C on O (+, spin 1/2), 1.60 eV for interstitial C (+, spin 1/2), 3.24 eV for interstitial N (2+, spin 1/2), 1.67 eV for C on N (+), 1.85 eV for N on O (+), 1.85 eV for C on Zn (+, spin 1/2), 2.40 eV for interstitial N (+), 3.15 eV for O on H (+), 3.58 eV for the N vacancy (+), 8.55 eV for O on Zn (2+), 4.99 eV for H on Zn (+), 5.03 eV for N on Zn (+) and 7.61 eV for O on Zn (+, spin 1/2). Where a defect costs more at a greater charge, by these energies it never takes that charge with the Fermi level in the gap. For the Zn vacancy (2+), a lower form of interstitial C (2+), interstitial C (4+), interstitial N (3+), Zn on C (4+), Zn on O (4+), a lower form of C on O (2+), C on O (4+), N on Zn (3+), a lower form of N on H (2+), a lower form of H on C (3+) and H on O (3+) there is only a rough estimate from PBEsol, by which each would pin the Fermi level later. Interstitial H (+) has 1 O at 0.97 Å.", "n-type limit: 0.01 eV, counted from the conduction-band bottom into the gap. With the Fermi level there, O on H (−) costs nothing. This is in the same growth.", "In that growth, with the Fermi level at the conduction-band bottom, the formation energies, in the order in which the acceptors would pin it, are −0.01 eV for O on H (−), 0.49 eV for H on C (−), 0.52 eV for N on C (−), 0.74 eV for N on O (−), 0.75 eV for the N vacancy (−), 0.85 eV for interstitial H (−), 2.08 eV for the Zn vacancy (2−), 1.13 eV for C on N (−), 1.21 eV for the H vacancy (−), 2.75 eV for N on H (2−), 2.81 eV for the C vacancy (2−), 2.84 eV for the O vacancy (2−), 1.45 eV for the O vacancy (−, spin 1/2), 1.46 eV for H on Zn (−), 2.96 eV for interstitial O (2−), 1.65 eV for N on H (−, spin 1/2), 1.72 eV for O on N (−), 3.53 eV for O on C (2−), 1.84 eV for H on O (−), 3.96 eV for Zn on C (2−), 6.05 eV for interstitial N (3−), 4.06 eV for O on Zn (2−), 2.06 eV for interstitial O (−, spin 1/2), 6.20 eV for N on Zn (3−), 4.18 eV for interstitial Zn (2−), 2.10 eV for the C vacancy (−, spin 1/2), 4.43 eV for interstitial C (2−), 4.57 eV for C on O (2−), 4.59 eV for N on Zn (2−, spin 1/2), 2.50 eV for Zn on H (−), 2.66 eV for O on C (−, spin 1/2), 2.70 eV for interstitial N (−), 5.72 eV for H on N (2−), 3.37 eV for interstitial C (−, spin 1/2), 3.63 eV for interstitial Zn (−, spin 1/2), 3.76 eV for H on N (−, spin 1/2), 3.92 eV for C on H (−), 4.18 eV for N on Zn (−), 4.43 eV for C on O (−, spin 1/2), 4.52 eV for Zn on N (−), 4.58 eV for the Zn vacancy (−, spin 1/2), 4.59 eV for Zn on C (−, spin 1/2) and 5.35 eV for O on Zn (−, spin 1/2). Where a defect costs more at a greater charge, by these energies it never takes that charge with the Fermi level in the gap. For C on Zn (2−) there is only a rough estimate from PBEsol, by which it would pin the Fermi level later. O on H (−) has 1 C at 1.25 Å, where H had 1 C at 1.08 Å, and lies 0.4 Å off the site, and one H atom has moved 0.8 Å towards the defect's site.", "HSE06 often falls short in a gap this wide. DD-RSH-CAM, a hybrid whose exact exchange follows the crystal's screening in r²SCAN, puts the band edges 5.8 eV apart, by our DFT code and without spin–orbit coupling. In oxides that is often 0.5 eV or more too wide. With its edges in place of HSE06's, the same defects would give an n-type limit of 0.71 eV. That can't be trusted across so large a difference, but the limits from HSE06 are probably too hopeful.", "The Zn vacancy (4+), the Zn vacancy (3+), the C vacancy (4+), the C vacancy (3+), the O vacancy (4+), the O vacancy (3+), the N vacancy (3+), the N vacancy (2+), the H vacancy (3+), the H vacancy (2+), the C₆N₂H₂O₄ vacancy (4+), the H₂O vacancy (2+), the H₂O vacancy (+), interstitial Zn (4+), interstitial Zn (3+), interstitial O (2+), interstitial O (+), interstitial H (3+), interstitial H (2+), Zn on C (3+), Zn on N (3+), Zn on H (3+), Zn on H (2+), C on Zn (4+), C on Zn (3+), C on O (6+), C on O (5+), C on N (3+), C on N (2+), O on Zn (4+), O on Zn (3+), O on C (4+), O on C (3+), O on N (3+), O on N (2+), O on H (3+), O on H (2+), N on C (3+), N on C (2+), N on O (3+), N on O (2+), N on H (4+), N on H (3+), H on Zn (3+), H on Zn (2+), H on N (2+) and H on N (+) are left out, since each doesn't hold that charge here, and takes electrons from the valence band or from distant atoms. The Zn vacancy (4−), the Zn vacancy (3−), the C vacancy (4−), the C vacancy (3−), the O vacancy (4−), the O vacancy (3−), the N vacancy (3−), the N vacancy (2−), the H vacancy (3−), the H vacancy (2−), the C₆N₂H₂O₄ vacancy (2−), the H₂O vacancy (2−), the H₂O vacancy (−), interstitial Zn (4−), interstitial Zn (3−), interstitial C (4−), interstitial C (3−), interstitial O (4−), interstitial O (3−), interstitial N (2−), interstitial H (3−), interstitial H (2−), Zn on C (4−), Zn on C (3−), Zn on O (2−), Zn on O (−), Zn on N (3−), Zn on N (2−), Zn on H (3−), Zn on H (2−), C on Zn (4−), C on Zn (3−), C on O (4−), C on O (3−), C on N (3−), C on N (2−), C on H (3−), C on H (2−), O on Zn (4−), O on Zn (3−), O on C (4−), O on C (3−), O on N (3−), O on N (2−), O on H (3−), O on H (2−), N on Zn (5−), N on Zn (4−), N on C (3−), N on C (2−), N on O (3−), N on O (2−), N on H (4−), N on H (3−), H on Zn (3−), H on Zn (2−), H on C (3−), H on C (2−), H on O (3−), H on O (2−), H on N (4−) and H on N (3−) are left out, since each doesn't hold that charge here, and gives electrons to the conduction band or to distant atoms. Whether a defect holds a charge was tested only in PBEsol or r²SCAN, so a state that is left out might be held with the Fermi level between r²SCAN's band edge and HSE06's. The n-type limit lies beyond r²SCAN's own band edge, so such a state could pin the Fermi level sooner. A hole or an electron in a wide orbital that is made of a band's own states is taken to move with that band's edge from r²SCAN to HSE06. The formation energies above include that change, which is 1.81 eV for the N vacancy (+), 0.45 eV for interstitial C (+, spin 1/2), 0.90 eV for interstitial N (2+, spin 1/2), 0.45 eV for Zn on O (+, spin 1/2), 0.45 eV for C on O (+, spin 1/2), 1.81 eV for O on Zn (2+), 0.90 eV for O on Zn (+, spin 1/2), 1.81 eV for O on H (+), 1.81 eV for H on Zn (+), 1.81 eV for H on C (3+), 0.90 eV for the Zn vacancy (−, spin 1/2), 0.90 eV for the O vacancy (2−), 0.90 eV for interstitial Zn (2−), 0.90 eV for interstitial Zn (−, spin 1/2), 0.90 eV for Zn on H (−), 0.90 eV for H on O (−) and 0.90 eV for H on N (2−).", "A self-trapped electron in the perfect crystal, which isn't counted here, costs nothing with the Fermi level 0.36 eV below the conduction-band bottom, so by this method it pins the Fermi level there first.", "The remaining notes are on the crystal's structure and ground state.", "Its volume ends 6% smaller than in the measured structure from which it began. The calculation leaves out thermal and zero-point expansion."]}, "run_times": {"this_property": ["Our DFT code, r²SCAN single point (21 atoms, 60 k-points): 9 s on 4 vCPUs (AMD EPYC).", "Our DFT code, r²SCAN single point (21 atoms, 240 k-points): 13 s on 16 vCPUs (AMD EPYC).", "Our DFT code, r²SCAN single point with band energies, 3 runs (21 atoms, 60 k-points): from 6 s (bands at 30 k-points) to 10 s (bands at 212 k-points) on 16 vCPUs (AMD EPYC), summing to 23 s.", "Our DFT code, HSE06 single point with band energies (21 atoms, 60 k-points, bands at 3 k-points): 54 s on 16 vCPUs (AMD EPYC).", "Our DFT code, r²SCAN single point with band energies (21 atoms, 108 k-points, bands at 4 k-points): 5 s on 16 vCPUs (AMD EPYC).", "Our DFT code, r²SCAN DFPT Γ-point phonons, permittivity and Born charges with their ground state (21 atoms, 96 k-points, further k-points of its own for the field's response): 80 s on 16 vCPUs (Intel Xeon).", "pydefect, finite-size charge corrections, 667 runs: 1 to 5 s each on 4 vCPUs, summing to 27 min.", "Our DFT code, r²SCAN DFPT permittivity and Born charges with their ground state (21 atoms, 96 k-points, further k-points of its own for the field's response): 17 s on 16 vCPUs (AMD EPYC).", "Our DFT code, RPA@r²SCAN dielectric matrix at one q-point with its ground state (21 atoms, 4 k-points, 799 empty bands, 150 eV screening cutoff): 21 s on 16 vCPUs (Intel Xeon).", "Our DFT code, DD-RSH-CAM single point (21 atoms, 60 k-points): 1.8 min on 16 vCPUs (Intel Xeon).", "Our DFT code, DD-RSH-CAM's screened stand-in single point with band energies (21 atoms, 60 k-points, bands at 3 k-points): 3.2 min on 16 vCPUs (Intel Xeon).", "Its runs, timed or not, include those on the perfect crystal, and any on an element, but not those behind its hull of competing phases."]}}